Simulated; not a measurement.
{"formula": "Cu2ZnGeSe4", "space_group": "I-42m", "property": "vacancy", "of": {"defect": "Zn vacancy", "charge": 0}, "method": {"name": "r²SCAN supercell, relaxed in a fixed cell", "program": "dft", "known_error": "In 25 pure metals the vacancy's energy was 0.3 eV from the measured one on average and up to 1.1 eV off, and five vacancies other than O's in compounds with a gap were 0.2 to 1.1 eV too low; no alloy or metallic compound was checked, and of magnetic compounds only two oxides, whose O vacancies were 0.3 and 0.9 eV too high."}, "notes": ["It is in a supercell of 48 atoms that repeats every 10.4 Å.", "In the compound the chemical potential of Zn is at most its element's, and wherever it is lower, the vacancy costs less by as much.", "This functional tends to spread holes that may really be localised, with a distortion and a deep level, and no starting structure was made to localise a single one.", "Only the neutral defect was calculated, though in a crystal with a gap a charged one may cost less.", "The remaining notes are on the crystal's structure and ground state.", "Another structure of this formula, one from our own calculations in space group I-4, lies 5 meV per atom below the crystal.", "r²SCAN puts Cu's and Ag's filled d levels too high, so such a compound's gap is typically 0.6 to 1.1 eV too narrow, and can close."], "caution": "Some of these results are doubtful; see the notes after them.", "values": {"formation_energy_with_its_atom_put_in_its_element_eV": 1.28, "the_same_with_no_atom_moved_eV": 1.7, "element_as": "hcp Zn (space group P6_3/mmc)", "change_of_net_moment_muB": 0.0}, "structure": {"cell": {"a": 5.58, "c": 11.187}, "sites": [["Cu", "4d", 0, 0.5, 0.25], ["Zn", "2a", 0, 0, 0], ["Ge", "2b", 0, 0, 0.5], ["Se", "8i", 0.2451, 0.2451, 0.3709]], "relaxed_in": "r²SCAN", "starting_structure": "a calculated one from the Materials Project"}, "ground_state": {"method": "r²SCAN", "program": "dft", "energy_above_hull_meV_per_atom": 8, "magnetic_order": "none"}, "notes_on_the_results": {"notes": ["Relaxing moves the nearest atoms: 4 Se by 0.11 Å inwards.", "The crystal's gap in r²SCAN is 0.09 eV, and the vacancy leaves 2.0 holes in the valence band or near it. Electrons or holes crowd the band of so small a cell, and an estimate of that, 0.40 eV, has been taken off the energy. Even so, the vacancy's energy can lie 0.5 eV from a lone one's.", "A learned potential (PET-OMat) gave DFT its first guess, and found no other low minimum by pushing the atoms around this vacancy. Two further starting structures for DFT had a new bond between two of the vacancy's anions. Those gave no clearly lower form."]}, "run_times": {"this_property": ["The learned potential PET-OMat, relaxations of a supercell with a vacancy (47 atoms, 1 defect position): 27 s on 16 vCPUs (AMD EPYC).", "r²SCAN relaxation in a fixed cell, 4 runs (3×3×3 k-mesh): from 1.9 min (48 atoms, 5 steps) to 3.4 min (47 atoms, 8 steps) on 16 vCPUs (AMD EPYC), summing to 10 min.", "r²SCAN single point, 9 runs: from 45 s (8 atoms, 900 k-points) to 4.9 min (47 atoms, 150 k-points) on 16 vCPUs (AMD EPYC), summing to 24 min.", "r²SCAN single point (8 atoms, 162 k-points): 30 s on 4 vCPUs (AMD EPYC).", "Together these used 9.3 vCPU-hours.", "Its runs, timed or not, include those on the perfect crystal, but not any shared ones behind its element's energy."]}}